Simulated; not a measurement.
{"formula": "BiAsO4", "space_group": "P2_1/c", "property": "relaxed structure and formation energy", "method": {"name": "r²SCAN", "program": "dft", "known_error": "On oxides and halides in our tests, it missed measured formation enthalpies by 0.07 eV per atom and volumes by 1% on average. Its competing phases and elements may have used any of our builds. Put on one zero, their energies agreed within 0.13 meV per atom in nine of ten, but about one magnetic run in fifty ended in another state."}, "notes": ["A learned potential took the relaxation's first steps, and DFT finished it. No distortion of lower symmetry was looked for, except any that an order of spins or orbitals brings, so the crystal may be unstable against one.", "The values with spin–orbit coupling rest on a further run, with no atom moved. All the others leave it out. In our tests on four compounds of Pb, formation energies lay 0.12 eV per atom below measured enthalpies on average without the coupling, and 0.03 below with it.", "The hull is built from a list of measured and predicted phases of these elements, in the same method. Most of those were relaxed by a learned potential and then loosely by DFT, which in a few left the potential's cell as it was.", "Without spin–orbit coupling, which lowers free atoms of Tl, Pb, Bi and Po, the cohesive energy is too high.", "A label such as O1 counts that element's sites, in the structure's order.", "The formation energy is relative to rhombohedral Bi, black As (not its usual form) and O₂ molecules.", "With spin–orbit coupling a gap in r²SCAN is usually too narrow, so it needn't be nearer the real one than the gap without."], "structure": {"cell": {"a": 6.744, "b": 7.206, "c": 8.301, "beta": 126.66}, "sites": [["Bi", "4e", 0.1971, 0.1323, 0.2824], ["As", "4e", 0.3137, 0.6636, 0.202], ["O", "4e", 0.1347, 0.6433, 0.6124], ["O", "4e", 0.1629, 0.5035, 0.2372], ["O", "4e", 0.3599, 0.6018, 0.0267], ["O", "4e", 0.3878, 0.2076, 0.1084]], "relaxed_in": "r²SCAN", "before_relaxation": {"source": "a measured one from the Crystallography Open Database", "space_group": "P2_1/c", "cell": {"a": 6.732, "b": 7.159, "c": 8.302, "beta": 126.78}, "sites": [["Bi", "4e", 0.1975, 0.1337, 0.2816], ["As", "4e", 0.3135, 0.6625, 0.2011], ["O", "4e", 0.1321, 0.6464, 0.613], ["O", "4e", 0.1661, 0.5011, 0.2382], ["O", "4e", 0.3587, 0.6025, 0.0269], ["O", "4e", 0.3891, 0.2074, 0.109]]}}, "values": {"formation_energy_eV_per_atom": -1.429, "energy_above_hull_meV_per_atom": 0, "cohesive_energy_eV_per_atom": 4.18, "band_gap_eV": 3.95, "gap_is_direct": false, "least_direct_gap_eV": 4.09, "density_g_per_cm3": 7.14, "volume_Å3_per_atom": 13.48, "magnetic_order": "none", "formation_energy_with_spin_orbit_eV_per_atom": -1.335, "band_gap_with_spin_orbit_eV": 3.47, "least_direct_gap_with_spin_orbit_eV": 3.59, "dimensions_of_bonding": 3, "is_polar": false, "nearest_neighbours_Å": {"As–O": 1.67, "Bi–O": 2.32}, "neighbours": {"Bi": "8 O at 2.32 to 2.69 Å", "As": "4 O at 1.67 to 1.72 Å [AsO₄ tetrahedron, angles 97 to 119°]", "O1": "1 As at 1.70 Å and 2 Bi at 2.32 and 2.65 Å", "O2": "1 As at 1.67 Å and 2 Bi at 2.51 and 2.69 Å", "O3": "1 As at 1.72 Å and 2 Bi at 2.35 and 2.41 Å", "O4": "1 As at 1.69 Å and 2 Bi at 2.48 and 2.50 Å"}, "shortest_distances_of_other_pairs_Å": {"Bi–Bi": 3.97}, "lowest_mixture_of_other_formulas": [{"formula": "Bi3O2(AsO4)2", "space_group": "P-1", "share_of_atoms": 0.833, "formation_energy_eV_per_atom": -1.305, "structure_is_from": "the Materials Project"}, {"formula": "AsO2", "space_group": "Pnma", "share_of_atoms": 0.167, "formation_energy_eV_per_atom": -1.238, "structure_is_from": "the Materials Project"}], "energy_above_that_mixture_meV_per_atom": -135}, "measured": ["Measured at an unlisted temperature: a = 6.732 Å, b = 7.159 Å, c = 8.302 Å and β = 126.78° (Bedlivy and Mereiter, Acta Crystallographica B, 1982; COD 9011234). The relaxed volume is 1.0% larger. In the measured cell, the relaxed fractional coordinates put every atom within 0.03 Å of its measured place.", "Measured: density 7.14 g/cm³ (monoclinic, 298 K).", "Measured: density 6.86 g/cm³ (rooseveltite, monazite type).", "Measured on BiAsO4 (phase not stated): formation enthalpy -795.21 kJ/mol, or -1.3736 eV/atom (298.15 K).", "Measured on BiAsO4 (phase not stated): formation enthalpy -795.21 kJ/mol (298.15 K).", "Measured: volume 13.35 Å³/atom (diffraction)."], "notes_on_the_results": {"notes": ["Through its 8 O, Bi shares edges with 2 Bi and 1 As, and corners with 4 Bi and 6 As. Through its 4 O, As shares an edge with 1 Bi, and corners with 6 Bi.", "Another structure of this formula, one from the Materials Project in space group I4_1/a, lies 1 meV per atom below the crystal, which counts as a tie, and its volume is about 6% smaller.", "The relaxed crystal is itself among the listed phases, one from the Materials Project, and the Materials Project or the COD lists a sample in its space group.", "No moments survive from a start with parallel spins.", "The band gap is indirect, from the zone-boundary point k = (0.5, 0, 0) to the zone-boundary point k = (0.5, 0.5, 0). The least direct gap lies at a point near k = (0.5, 0.41, 0). Here k is in the reciprocal axes of the conventional cell.", "Without spin–orbit coupling, a wide gap in r²SCAN of an oxide of Bi is typically within about 10% of the measured edge of absorption."]}, "run_times": {"relaxation_and_ground_state": ["The learned potential PET-MAD, first guess at the structure, which DFT may not use (24 atoms): 19 s on 4 vCPUs (AMD EPYC).", "r²SCAN single point, 2 runs (24 atoms): 8 s (36 k-points, spin-polarised) and 13 s (126 k-points) on 16 vCPUs.", "r²SCAN single point (24 atoms, 3×3×3 k-mesh): 10 s on 4 vCPUs (AMD EPYC).", "r²SCAN relaxation (24 atoms, 36 k-points, 5 steps): 12 s on 16 vCPUs (AMD EPYC).", "r²SCAN single point with band energies, 2 runs (24 atoms, 36 k-points): 7 s (bands at 22 k-points) and 17 s (bands at 90 k-points) on 16 vCPUs (AMD EPYC).", "r²SCAN single point with band energies (24 atoms, 36 k-points, bands at 8 k-points): 36 s on 4 vCPUs (Intel Xeon).", "r²SCAN+SOC single point with band energies, 2 runs (24 atoms, 3×3×3 k-mesh): 18 s (bands at 15 k-points) and 21 s (with a search for the band edges over many further k-points) on 16 vCPUs (AMD EPYC).", "Together these used 30 vCPU-minutes."]}}